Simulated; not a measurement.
{"formula": "BaPbOsO6", "space_group": "P312", "property": "effective masses", "method": {"name": "r²SCAN without spin–orbit coupling or phonons, as the bare bands' conductivity masses, averaged over each edge's carriers at 300 K", "program": "The DFT code and BoltzTraP2 26.3.1", "known_error": "We have no test on the edges of a gap that may lie between d levels, whose masses depend strongly on the functional."}, "notes": ["A carrier's mass is the harmonic mean over directions.", "The distance to the next band is the least at one k-point, among the states within 0.1 eV of the edge.", "Spin–orbit coupling on its heavy atoms can change the masses markedly.", "Coordinates of k are in the reciprocal axes of the conventional cell.", "The remaining notes are on the crystal's structure and ground state.", "With spin–orbit coupling a gap in r²SCAN is usually too narrow, so it needn't be nearer the real one than the gap without."], "structure": {"cell": {"a": 5.695, "c": 5.438}, "sites": [["Ba", "1a", 0, 0, 0], ["Pb", "1d", "1/3", "2/3", 0.5], ["Os", "1f", "2/3", "1/3", 0.5], ["O", "6l", 0.4, 0.0603, 0.6963]], "relaxed_in": "r²SCAN", "starting_structure": "a calculated one from the Alexandria database"}, "values": {"electron_mass_mₑ": 2.8, "electron_masses_by_direction_mₑ": {"in the ab plane": 2.4, "along c": 4.0}, "electron_density_of_states_mass_mₑ": 6.8, "effective_density_of_conduction_states_at_300_K_per_cm3": 4.4e+20, "conduction_bottom_at": "near k = (0, 0, 0.33)", "distance_to_the_next_conduction_band_eV": 0.0, "hole_mass_mₑ": 1.7, "hole_masses_by_direction_mₑ": {"in the ab plane": 1.1, "along c": 15}, "hole_density_of_states_mass_mₑ": 3.7, "effective_density_of_valence_states_at_300_K_per_cm3": 1.8e+20, "valence_top_at": "near k = (0.32, 0.32, 0.06)", "distance_to_the_next_valence_band_eV": 0.94}, "ground_state": {"method": "r²SCAN", "program": "dft", "energy_above_hull_meV_per_atom": 38, "magnetic_order": "none"}, "notes_on_the_results": {"notes": ["The remaining notes are on the crystal's structure and ground state.", "At its size, the gap in r²SCAN is typically 20 to 40% too narrow, by our tests, and can be under half the real one."]}, "run_times": {"this_property": ["r²SCAN single point with band energies, 3 runs (9 atoms, 150 k-points): from 10 s (bands at 2 k-points) to 29 s (bands at 65 k-points) on 4 vCPUs (Intel Xeon), summing to 53 s.", "r²SCAN single point with band energies, 4 runs (9 atoms, 150 k-points): from 14 s (bands at 243 k-points) to 28 s (bands at 320 k-points) on 16 vCPUs (Intel Xeon), summing to 77 s.", "BoltzTraP2, band interpolation and Boltzmann transport (9 atoms, 3 bands, 544 irreducible k-points): 30 s on 4 vCPUs (AMD EPYC).", "Together these used 26 vCPU-minutes."]}}